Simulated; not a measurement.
{"formula": "Ti4NbPt5", "space_group": "P4/mmm", "property": "a calculation that gave no result", "of": {"calculation": "magnetocrystalline anisotropy", "settings": {"functional": "r2SCAN", "self-consistent": false}}, "method": {"name": "magnetocrystalline anisotropy, for the crystal as relaxed in r²SCAN", "program": "dft"}, "notes": ["The remaining notes are on the crystal's structure and ground state.", "r²SCAN can give a metal moments that are too large, or that the real one lacks, and can choose the wrong order."], "caution": "The crystal's structure or ground state is in some doubt; see the notes after the results.", "structure": {"cell": {"a": 2.812, "c": 19.628}, "sites": [["Ti", "2g", 0, 0, 0.2032], ["Ti", "2g", 0, 0, 0.4011], ["Nb", "1a", 0, 0, 0], ["Pt", "1d", 0.5, 0.5, 0.5], ["Pt", "2h", 0.5, 0.5, 0.1046], ["Pt", "2h", 0.5, 0.5, 0.3026]], "relaxed_in": "r²SCAN", "starting_structure": "a calculated one from the Alexandria database"}, "ground_state": {"method": "r²SCAN", "program": "dft", "energy_above_hull_meV_per_atom": 14, "magnetic_order": "antiferromagnetic", "kind_of_order_is_decided_in_this_method": false}, "notes_on_the_results": {"notes": ["The anisotropy is not settled, since the spins' response to spin–orbit coupling could not be solved.", "The remaining notes are on the crystal's structure and ground state.", "The magnetic order is undecided, since the lowest states are too close to rank with confidence."]}, "run_times": {"this_calculation": ["r²SCAN single point with force-theorem magnetic anisotropy, stopped by an error (10 atoms, 242 k-points, spin-polarised): 73 s on 16 vCPUs (AMD EPYC)."]}}